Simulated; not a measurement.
{"formula": "Pd14AlSn", "space_group": "P4/mmm", "property": "relaxed structure and formation energy", "method": {"name": "r²SCAN", "program": "dft", "known_error": "On alloys and other crystals with few anions or none in our tests, it missed measured formation enthalpies by 0.05 eV per atom and volumes by 1.5% on average. Its competing phases and elements may have used any of our builds. Put on one zero, their energies agreed within 0.13 meV per atom in nine of ten, but about one magnetic run in fifty ended in another state."}, "notes": ["A learned potential took the relaxation's first steps, and DFT finished it. No distortion of lower symmetry was looked for, except any that an order of spins or orbitals brings, so the crystal may be unstable against one.", "The values with spin–orbit coupling rest on a further run, with no atom moved. All the others leave it out.", "The hull is built from a list of measured and predicted phases of these elements, in the same method. Most of those were relaxed by a learned potential and then loosely by DFT, which in a few left the potential's cell as it was.", "In our tests the cohesive energies of 22 transition metals missed by 0.4 eV per atom on average, and a compound carries its elements' errors in proportion.", "The states at the Fermi level are averaged over about 0.1 eV.", "A label such as Pd1 counts that element's sites, in the structure's order.", "The formation energy is relative to fcc Pd (ferromagnetic in r²SCAN, unlike the real metal; the moments lower that metal by about 10 meV per Pd atom), fcc Al and grey Sn.", "Our list of phases has no other structure of this formula, so none was compared.", "r²SCAN puts grey tin, the reference for Sn, about 0.1 eV per atom too far below white tin, the metal (against the real difference in Mehl et al., arXiv:2010.07168). So a metal's formation energy can be about 0.1 eV too high for each Sn atom, as our fit to measured intermetallics also finds, with a wide scatter. That changes its energy above the hull only where elemental Sn is a competing phase."], "structure": {"cell": {"a": 5.618, "c": 7.645}, "sites": [["Pd", "1a", 0, 0, 0], ["Pd", "1c", 0.5, 0.5, 0], ["Pd", "2e", 0, 0.5, 0.5], ["Pd", "2f", 0, 0.5, 0], ["Pd", "8r", 0.2466, 0.2466, 0.2543], ["Al", "1b", 0, 0, 0.5], ["Sn", "1d", 0.5, 0.5, 0.5]], "relaxed_in": "r²SCAN", "before_relaxation": {"source": "a calculated one from the Alexandria database", "space_group": "P4/mmm", "cell": {"a": 5.712, "c": 7.625}, "sites": [["Pd", "1a", 0, 0, 0], ["Pd", "1c", 0.5, 0.5, 0], ["Pd", "2e", 0, 0.5, 0.5], ["Pd", "2f", 0, 0.5, 0], ["Pd", "8r", 0.2462, 0.2462, 0.2546], ["Al", "1b", 0, 0, 0.5], ["Sn", "1d", 0.5, 0.5, 0.5]]}}, "values": {"formation_energy_eV_per_atom": -0.29, "energy_above_hull_meV_per_atom": 20, "cohesive_energy_eV_per_atom": 4.31, "band_gap_eV": 0.0, "states_at_fermi_level_per_eV_per_atom": 0.87, "unenhanced_sommerfeld_coefficient_mJ_per_K2_per_mol_of_atoms": 2.05, "density_g_per_cm3": 11.25, "volume_Å3_per_atom": 15.08, "magnetic_order": "none", "formation_energy_with_spin_orbit_eV_per_atom": -0.288, "band_gap_with_spin_orbit_eV": 0.0, "states_at_fermi_level_with_spin_orbit_per_eV_per_atom": 0.86, "dimensions_of_bonding": 3, "is_polar": false, "nearest_neighbours_Å": {"Pd–Al": 2.71, "Pd–Pd": 2.73, "Pd–Sn": 2.75}, "neighbours": {"Pd1 and Pd4": "12 Pd at 2.76 to 2.81 Å [cuboctahedron]", "Pd2": "12 Pd (8 at 2.80 and 4 at 2.81 Å) [cuboctahedron]", "Pd3": "8 Pd at 2.73 Å, 2 Al at 2.81 Å and 2 Sn at 2.81 Å [cuboctahedron]", "Pd5": "1 Al at 2.71 Å, 10 Pd at 2.73 to 2.85 Å and 1 Sn at 2.75 Å [cuboctahedron]", "Al": "12 Pd (8 at 2.71 and 4 at 2.81 Å) [cuboctahedron]", "Sn": "12 Pd (8 at 2.75 and 4 at 2.81 Å) [cuboctahedron]"}, "shortest_distances_of_other_pairs_Å": {"Al–Sn": 3.97}, "lowest_mixture_of_other_formulas": [{"formula": "Pd13Sn2", "space_group": "P-1", "share_of_atoms": 0.469, "formation_energy_eV_per_atom": -0.291, "structure_is_from": "OQMD"}, {"formula": "Pd5Al", "space_group": "Pnma", "share_of_atoms": 0.375, "formation_energy_eV_per_atom": -0.463, "structure_is_from": "the Materials Project"}, {"formula": "Pd", "share_of_atoms": 0.156}], "energy_above_that_mixture_meV_per_atom": 20}, "notes_on_the_results": {"notes": ["No lower state came from starting with parallel or opposed spins."]}, "run_times": {"relaxation_and_ground_state": ["The learned potential PET-MAD, first guess at the structure, which DFT may not use (16 atoms): 8 s on 4 vCPUs (Intel Xeon).", "r²SCAN single point, 15 runs (16 atoms): from 18 s (150 k-points, light settings) to 47 s (150 k-points, spin-polarised, light settings) on 4 vCPUs (Intel Xeon), summing to 9.6 min.", "r²SCAN single point, 6 runs (16 atoms): from 16 s (864 k-points) to 46 s (150 k-points, spin-polarised, light settings) on 16 vCPUs, summing to 2.4 min.", "r²SCAN relaxation, 2 runs (16 atoms, 5 steps): 12 s (150 k-points) and 75 s (864 k-points) on 16 vCPUs.", "r²SCAN single point with band energies (16 atoms, 245 k-points, bands at 100 k-points): 11 s on 16 vCPUs (AMD EPYC).", "r²SCAN single point with density of states (16 atoms, 72 k-points, 576-point k-mesh for the density of states): 17 s on 16 vCPUs (Intel Xeon).", "r²SCAN+SOC single point with density of states (16 atoms, 72 k-points, 576-point k-mesh for the density of states): 20 s on 16 vCPUs (AMD EPYC).", "Together these used 1.9 vCPU-hours."]}}